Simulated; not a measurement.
{"material": "amorphous SiO₂/largely crystalline HfO₂ with an oxide layer of Ac", "family": "dipole layers between amorphous silica and largely crystalline hafnia", "design": {"dopant": "Ac", "codopant": null, "share": 50}, "added_cations_1e14_per_cm2": {"Ac": 7.26}, "method": "Learned potentials made this structure. NEP89 quenched the two films, and PET-MAD relaxed them, and then, with every mass set to 25 u, melted the middle of the stack at 5000 K, held it at 3200 K for 4.5 ps, cooled it to 1400 K in 9 ps and then to 100 K, and relaxed it. r²SCAN at 500 eV (PAW, Γ point, dipole correction) then relaxed it for up to 12 steps, towards 0.12 eV/Å. Atoms tagged 0 stayed where the potentials put them, and those tagged 2 moved as one body. The undoped stacks' and crystalline oxides' values were calculated beforehand in the DFT code, with the same PAW files. A threshold shift is the vacuum step of a blank, which is the same stack with a layer of HfO₂, less this stack's.", "check_against_measurements": "This method missed its check: for six elements, differences between mean shifts were 0.32 V off, where 0.25 was allowed and predicting no change gives 0.44. That supports a large change's direction, and not its size. The other quantities are unchecked. No measured shift was compared for Ac.", "limits": "There is no silicon channel, gate metal or fixed charge, and the layer was put at the interface by hand. The potentials have no explicit long-range electrostatics. PET-MAD's energies favour large dipoles more than r²SCAN's do, so it probably exaggerates differences between layers. The slab's free faces can set its gap. The melt's height is fixed by an assumed volume for each oxide, which the added thickness mostly repeats.", "note": "This is one small glass. Its step scatters from glass to glass by 0.6 to 1.2 V, depending on the layer, so only the mean of many is a prediction. A state's shares are as the DFT code divides it among the atoms, and another division would give other shares.", "zero_of_the_shifts": "The blank only adds HfO₂ to HfO₂, which should shift nothing, yet its vacuum step lies 0.26 ± 0.05 V from that of the stack with no layer, for an unknown cause. So the zero of these shifts is unsure by about that much, and those from the blank were mostly more negative than the measured ones.", "threshold_shift_of_all_cells_V": {"mean": -0.705, "standard_error": 0.076, "cells": 128, "mean_from_the_stack_with_no_layer": -0.44}, "r2SCAN": {"vacuum_step_hafnia_less_silica_eV": -1.922, "slab_gap_eV": 3.405, "highest_filled_state_shares": {"O": 0.95, "Si": 0.03, "Hf": 0.0, "Ac": 0.01}, "lowest_empty_state_shares": {"O": 0.52, "Si": 0.0, "Hf": 0.48, "Ac": 0.01}, "threshold_shift_V": 0.247, "largest_force_left_eV_per_angstrom": 0.513, "dopants": {"Ac": {"effective_coordination_number": 6.12, "oxygen_bond_angstrom": 2.567, "share_of_its_oxygens_on_Si": 0.43, "share_of_its_oxygens_on_Hf": 0.62}}, "Si_O_Si_bridges": 40, "oxygens_on_one_Si": 16, "O_O_bonds": 0}, "structure_from_the_learned_potentials": {"cell_angstrom": [10.5, 10.5, 30.0], "elements": "O O O Si O O O Si Si Si O O O O Si O O O O O O O O O O Si Si O O O Si Si O Si O O Si O O O Si Si Si O Si O O Si O O O O O O O O Si O Si O O Si Si O Si O Si Si O Si O O O Hf O O Hf O O Hf O O O Hf O O Hf Hf Hf O O Hf Hf O O O Hf Hf O O O O O O O Hf O Hf Hf Hf O O O O O O O Hf O O Hf O O Hf O Hf O O O Hf Hf O Hf O O O O O O O O Hf Hf O O O O O O Ac Ac Ac O Ac O O O Ac O Ac O O Ac Ac", "tags": "10011101101011011000001010011010111000100000101001110010001011000011011122122111111212222111221121222212211112121222111122112111111121211222212111111111111111111111", "positions_angstrom": [[6.14, 2.148, 12.012], [8.244, 7.063, 5.168], [1.873, 1.411, 6.987], [2.204, 4.958, 11.2], [0.667, 4.693, 11.63], [2.25, 6.244, 10.2], [1.326, 9.439, 7.256], [0.813, 8.074, 15.722], [9.621, 2.557, 9.597], [7.905, 9.722, 8.463], [7.501, 2.436, 14.269], [9.821, 8.393, 6.446], [3.11, 8.48, 12.248], [5.196, 1.158, 14.25], [4.308, 3.884, 6.376], [4.822, 7.685, 16.772], [5.688, 3.499, 10.009], [9.495, 9.501, 8.793], [7.973, 9.884, 5.252], [5.726, 4.216, 5.653], [7.394, 2.097, 5.52], [3.8, 10.243, 7.481], [4.622, 8.316, 14.324], [7.485, 3.846, 7.569], [7.677, 5.944, 9.475], [7.238, 3.66, 5.957], [0.405, 1.994, 6.736], [0.019, 2.096, 10.832], [7.777, 4.091, 11.666], [1.698, 5.361, 7.723], [2.892, 4.72, 14.174], [2.68, 9.256, 8.104], [3.067, 3.831, 10.391], [4.598, 8.114, 12.653], [8.047, 2.112, 9.975], [7.784, 0.582, 7.582], [1.443, 4.853, 6.192], [3.001, 4.612, 5.682], [8.451, 6.686, 17.389], [8.394, 4.509, 5.178], [8.338, 4.94, 8.427], [3.43, 1.327, 7.377], [1.965, 6.646, 8.662], [0.536, 7.417, 8.719], [6.581, 1.444, 13.402], [4.382, 4.26, 7.98], [9.474, 4.195, 9.393], [0.031, 8.687, 7.849], [7.431, 8.528, 7.425], [2.333, 9.712, 9.595], [5.593, 9.213, 11.919], [8.341, 8.518, 12.074], [0.649, 3.451, 6.1], [0.347, 5.81, 5.389], [7.22, 9.776, 9.96], [4.195, 2.248, 6.289], [9.213, 5.822, 5.704], [9.158, 5.789, 7.331], [6.959, 2.957, 10.831], [9.852, 1.128, 5.856], [4.136, 3.594, 14.243], [3.712, 1.97, 14.264], [8.248, 0.815, 6.029], [3.086, 7.684, 8.043], [8.273, 8.459, 6.009], [10.147, 2.132, 8.132], [3.853, 7.498, 15.488], [4.221, 3.388, 9.332], [3.798, 1.894, 8.849], [7.13, 9.489, 11.567], [5.357, 6.714, 12.426], [0.294, 8.338, 14.215], [9.21, 1.008, 22.556], [5.286, 9.845, 23.257], [6.908, 5.315, 15.798], [4.013, 2.702, 24.455], [5.486, 6.166, 22.944], [6.826, 4.6, 18.66], [4.502, 10.026, 19.375], [1.483, 4.252, 20.465], [0.087, 9.184, 16.7], [5.396, 2.2, 18.044], [8.018, 2.901, 20.002], [2.906, 7.728, 24.201], [9.449, 8.0, 21.982], [1.118, 4.378, 22.762], [5.38, 2.632, 22.914], [7.84, 0.966, 24.093], [0.448, 6.374, 22.744], [7.83, 10.488, 20.092], [9.496, 3.859, 16.126], [5.898, 0.536, 20.334], [2.666, 4.381, 24.064], [3.467, 9.683, 24.65], [8.961, 4.034, 22.224], [7.26, 6.81, 21.879], [0.048, 2.576, 23.021], [9.285, 1.463, 20.181], [6.085, 8.114, 23.746], [6.934, 5.953, 24.442], [3.872, 4.285, 22.419], [6.4, 4.351, 22.537], [2.438, 8.254, 15.861], [8.8, 9.486, 24.055], [1.212, 8.323, 23.292], [8.976, 5.721, 15.598], [5.346, 2.471, 20.781], [4.881, 3.777, 19.221], [7.775, 8.253, 20.35], [8.061, 7.587, 23.616], [1.445, 6.196, 20.976], [9.209, 2.635, 24.574], [0.385, 2.606, 20.918], [1.535, 2.711, 24.627], [1.636, 6.137, 24.505], [1.19, 0.719, 23.086], [6.851, 10.323, 17.296], [8.35, 9.12, 16.854], [8.803, 5.507, 13.631], [6.461, 7.668, 18.993], [10.297, 9.816, 22.493], [3.94, 7.755, 22.543], [0.131, 10.267, 20.566], [6.251, 6.209, 17.541], [6.224, 0.022, 24.832], [9.156, 9.551, 13.884], [9.21, 8.658, 18.825], [0.471, 4.761, 18.81], [10.329, 0.453, 13.126], [0.656, 9.823, 18.623], [7.522, 4.824, 20.657], [2.851, 3.487, 19.277], [7.972, 4.279, 23.94], [2.942, 5.206, 12.632], [6.503, 0.904, 22.528], [1.351, 7.954, 18.853], [8.751, 0.151, 15.523], [6.734, 2.718, 24.423], [9.364, 6.011, 23.952], [3.89, 0.906, 22.579], [4.091, 5.994, 24.463], [10.217, 6.672, 18.567], [2.765, 1.102, 24.225], [8.846, 6.247, 20.012], [8.233, 8.076, 15.179], [9.859, 1.271, 18.272], [2.777, 1.613, 13.033], [3.093, 1.7, 15.729], [6.04, 9.208, 21.328], [1.337, 2.795, 17.17], [9.201, 6.206, 11.196], [4.378, 0.022, 17.079], [1.548, 4.032, 14.7], [10.172, 2.903, 13.119], [4.453, 5.517, 18.19], [7.446, 0.149, 12.814], [5.426, 5.554, 20.659], [1.828, 10.352, 11.691], [2.038, 0.544, 18.004], [3.986, 7.486, 19.912], [0.312, 6.621, 16.337], [3.514, 5.954, 15.064], [7.72, 2.247, 16.897], [6.283, 4.928, 13.474]]}, "structure_after_r2SCAN": {"cell_angstrom": [10.5, 10.5, 30.0], "elements": "O O O Si O O O Si Si Si O O O O Si O O O O O O O O O O Si Si O O O Si Si O Si O O Si O O O Si Si Si O Si O O Si O O O O O O O O Si O Si O O Si Si O Si O Si Si O Si O O O Hf O O Hf O O Hf O O O Hf O O Hf Hf Hf O O Hf Hf O O O Hf Hf O O O O O O O Hf O Hf Hf Hf O O O O O O O Hf O O Hf O O Hf O Hf O O O Hf Hf O Hf O O O O O O O O Hf Hf O O O O O O Ac Ac Ac O Ac O O O Ac O Ac O O Ac Ac", "tags": "10011101101011011000001010011010111000100000101001110010001011000011011122122111111212222111221121222212211112121222111122112111111121211222212111111111111111111111", "positions_angstrom": [[6.167, 2.007, 11.87], [8.244, 7.063, 5.168], [1.873, 1.411, 6.987], [2.259, 4.936, 11.18], [0.748, 4.596, 11.593], [2.22, 6.24, 10.201], [1.326, 9.439, 7.256], [0.892, 7.933, 15.36], [9.618, 2.516, 9.589], [7.905, 9.722, 8.463], [7.564, 2.392, 14.109], [9.821, 8.393, 6.446], [3.155, 8.402, 12.232], [5.312, 0.981, 14.097], [4.308, 3.884, 6.376], [4.85, 7.572, 16.669], [5.743, 3.482, 9.955], [9.495, 9.501, 8.793], [7.973, 9.884, 5.252], [5.726, 4.216, 5.653], [7.394, 2.097, 5.52], [3.8, 10.243, 7.481], [4.82, 8.037, 14.185], [7.485, 3.846, 7.569], [7.712, 5.95, 9.476], [7.238, 3.66, 5.957], [0.405, 1.994, 6.736], [-0.022, 1.961, 10.812], [7.874, 3.912, 11.576], [1.698, 5.361, 7.723], [3.031, 4.564, 14.072], [2.68, 9.256, 8.104], [3.159, 3.857, 10.383], [4.657, 8.006, 12.504], [8.05, 2.013, 9.837], [7.784, 0.582, 7.582], [1.443, 4.853, 6.192], [3.001, 4.612, 5.682], [8.791, 6.037, 17.284], [8.394, 4.509, 5.178], [8.338, 4.94, 8.427], [3.43, 1.327, 7.377], [1.965, 6.646, 8.662], [0.536, 7.417, 8.719], [6.671, 1.371, 13.269], [4.382, 4.26, 7.98], [9.478, 4.161, 9.376], [0.031, 8.687, 7.849], [7.431, 8.528, 7.425], [2.31, 9.681, 9.59], [5.662, 9.172, 11.92], [8.398, 8.454, 12.066], [0.649, 3.451, 6.1], [0.347, 5.81, 5.389], [7.234, 9.743, 9.948], [4.195, 2.248, 6.289], [9.213, 5.822, 5.704], [9.158, 5.789, 7.331], [7.001, 2.848, 10.727], [9.852, 1.128, 5.856], [4.254, 3.419, 14.004], [3.841, 1.797, 13.943], [8.248, 0.815, 6.029], [3.086, 7.684, 8.043], [8.273, 8.459, 6.009], [10.147, 2.132, 8.132], [3.955, 7.312, 15.339], [4.265, 3.371, 9.319], [3.798, 1.894, 8.849], [7.184, 9.413, 11.541], [5.369, 6.644, 12.081], [0.263, 8.149, 13.885], [9.588, 0.683, 22.123], [5.664, 9.52, 22.824], [7.042, 5.215, 15.516], [4.39, 2.377, 24.022], [5.863, 5.84, 22.512], [7.087, 4.273, 18.295], [4.71, 9.797, 19.03], [1.752, 3.92, 20.039], [0.146, 9.074, 16.298], [5.402, 2.26, 17.322], [8.405, 2.532, 19.53], [3.284, 7.403, 23.768], [9.849, 7.663, 21.578], [1.496, 4.053, 22.329], [5.757, 2.307, 22.481], [8.217, 0.64, 23.66], [0.826, 6.049, 22.311], [8.396, 9.96, 20.075], [9.672, 3.658, 15.677], [6.338, 0.11, 19.756], [3.043, 4.056, 23.631], [3.844, 9.358, 24.217], [9.335, 3.677, 21.805], [7.667, 6.482, 21.515], [0.425, 2.251, 22.588], [9.645, 1.067, 19.813], [6.463, 7.788, 23.313], [7.312, 5.628, 24.009], [4.25, 3.96, 21.986], [6.778, 4.026, 22.104], [2.518, 8.11, 15.469], [9.178, 9.161, 23.622], [1.589, 7.998, 22.859], [9.143, 5.576, 15.343], [5.765, 2.108, 20.234], [5.103, 3.49, 18.798], [8.17, 7.885, 20.028], [8.438, 7.262, 23.183], [1.715, 5.889, 20.497], [9.586, 2.31, 24.141], [0.726, 2.247, 20.506], [1.912, 2.386, 24.194], [2.014, 5.812, 24.072], [1.568, 0.394, 22.653], [7.082, 10.492, 17.85], [8.386, 8.99, 16.962], [8.898, 5.446, 13.386], [7.076, 7.768, 18.256], [10.675, 9.49, 22.06], [4.317, 7.43, 22.11], [0.622, 9.94, 20.171], [6.558, 5.99, 17.273], [6.601, -0.303, 24.399], [9.113, 9.448, 13.93], [9.632, 8.27, 18.53], [0.74, 4.383, 18.395], [10.295, 0.402, 13.433], [1.0, 9.527, 18.204], [7.855, 4.464, 20.235], [3.11, 3.18, 18.895], [8.35, 3.954, 23.507], [3.01, 5.227, 12.598], [6.881, 0.579, 22.095], [1.732, 7.665, 18.358], [8.325, -0.058, 15.541], [7.111, 2.393, 23.99], [9.742, 5.686, 23.519], [4.267, 0.581, 22.146], [4.468, 5.668, 24.03], [10.572, 6.316, 18.229], [3.143, 0.776, 23.792], [9.206, 5.87, 19.72], [8.322, 7.869, 15.335], [10.141, 0.808, 17.915], [3.013, 1.457, 12.653], [3.122, 1.413, 15.321], [6.337, 8.808, 20.83], [1.483, 2.486, 16.761], [9.386, 6.211, 11.103], [4.575, -0.108, 16.667], [1.709, 3.844, 14.579], [10.062, 2.908, 13.073], [4.763, 5.343, 17.957], [7.56, 0.086, 12.735], [5.891, 5.414, 20.278], [1.702, 10.211, 11.731], [2.374, 0.24, 17.601], [4.204, 7.363, 19.449], [0.484, 6.472, 16.004], [3.692, 5.728, 15.023], [7.86, 2.222, 16.707], [6.303, 4.889, 13.195]]}, "run_times": ["melt and quench of 2 cells with the learned potential PET-MAD, 64 runs (164 atoms): 2,915 to 5,634 s each on 4 vCPUs (AMD EPYC, Intel Xeon).", "r²SCAN relaxation, 128 runs (164 atoms): 361 to 2,056 s each on 16 vCPUs (AMD EPYC, Intel Xeon).", "HSE06 single point, 4 runs (164 atoms): 862 to 1,192 s each on 16 vCPUs (AMD EPYC)."]}